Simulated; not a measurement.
{"formula": "Ba2Zn5Al3", "space_group": "P-4m2", "property": "orbital make-up of the electronic states", "method": {"name": "r²SCAN, with Löwdin's projections of the states", "program": "our DFT code", "known_error": "In our tests on 61 crystals, our DFT code and VASP agreed within 0.05 eV on a centre and 1 point on a share nine times in ten, but another choice of orbitals often changes a share by 10 to 60% of itself, and typically moves a centre by 0.1 eV, or by 0.3 for an early metal's d and 0.7 for a metal's p."}, "notes": ["Our DFT code projects the states on free atoms' orbitals, made orthogonal by Löwdin's method, and our own script averages over energy, so counts and shares are approximate.", "A shell's centre is the mean energy of the middle 80% of its filled states, over all its element's atoms, and its marks are the means around their 10% and 90% points. Its count includes its share of the bonds, so a formally empty shell has one too.", "In our tests against measurement (in arXiv:1505.05245 and arXiv:2007.11150), r²SCAN put the d states of Zn and Cd 1.6 to 3.2 eV too high.", "Energies are from the Fermi level, and states are counted down to −17 eV. A shell may have gaps between its marks, so its centre is a mean and needn't be a level. Weight in a distant band can pull a mark far out, and the centre too.", "Densities of states are of both spins, and are converged to about 5%, except beside narrow peaks and in dips. Those at the Fermi level are averaged over about 0.1 eV, so beside a steep edge they take in its tail.", "The rest of the states lies in shells that aren't named, such as most elements' outer s, or in no orbital, as between the atoms. Most metals' empty p shells aren't projected on, so their neighbours' counts and shares take in part of that weight.", "The empty d shell of Ba is projected on for the shares, and not for the counts.", "The d shell of Ba is wide enough to take in part of the neighbours' states, so its weight at the Fermi level can be too high.", "These states are calculated without spin–orbit coupling, which would split Ba 5p."], "values": {"filled_shells": {"Ba 5p": {"electrons_per_atom": 6.0, "centre_eV": -13.38, "lower_mark_eV": -13.5, "upper_mark_eV": -12.7}, "Zn 3d": {"electrons_per_atom": 10.0, "centre_eV": -7.32, "lower_mark_eV": -7.7, "upper_mark_eV": -6.9}, "Al 3p": {"electrons_per_atom": 2.8, "centre_eV": -2.44, "lower_mark_eV": -6.9, "upper_mark_eV": -0.5}}, "states_at_the_fermi_level_per_eV_per_atom": 0.56, "mean_states_per_eV_per_atom_in_ranges_from_the_fermi_level": {"−1.5 to 0 eV": 0.47, "−0.3 to 0 eV": 0.58, "0 to 0.3 eV": 0.5, "0 to 1.5 eV": 0.34}, "shares_at_the_fermi_level_percent": {"Ba 5d": 38, "Al 3p": 23, "Zn 3d": 1, "the rest": 38}, "states_at_the_fermi_level_per_eV_per_atom_of_its_element": {"Ba 5d": 1.08, "Zn 3d": 0.009, "Al 3p": 0.44}}, "structure": {"cell": {"a": 4.546, "c": 10.869}, "sites": [["Ba", "2g", 0, 0.5, 0.2427], ["Zn", "1a", 0, 0, 0], ["Zn", "1b", 0.5, 0.5, 0], ["Zn", "1c", 0.5, 0.5, 0.5], ["Zn", "2g", 0, 0.5, 0.8827], ["Al", "1d", 0, 0, 0.5], ["Al", "2g", 0, 0.5, 0.6342]], "relaxed_in": "r²SCAN", "starting_structure": "a calculated one from the Alexandria database"}, "ground_state": {"method": "r²SCAN", "program": "our DFT code", "energy_above_hull_meV_per_atom": 59, "magnetic_order": "none"}, "notes_on_the_results": {"notes": ["Within 1.5 eV of the Fermi level the density of states, per eV and atom and averaged over about 0.1 eV, is highest (0.60) at −0.05 eV. It stays above half of that from −2.28 to +0.83 eV, which reaches beyond those 1.5 eV. Within 1.5 eV of the Fermi level it is lowest (0.23) at +1.20 eV."]}, "run_times": {"this_property": ["Our DFT code, r²SCAN single point with density of states, 2 runs (10 atoms, 256 k-points, 1,350-point k-mesh for the density of states): 32 to 33 s each on 16 vCPUs (AMD EPYC).", "Of these, the runs added for the analysis of the shells (methods run: r²SCAN) used 8.5 vCPU-minutes.", "Of these, the runs added for the analysis of the Fermi level (methods run: r²SCAN) used 8.8 vCPU-minutes.", "A calculation may also rest on runs that weren't added for it."]}}